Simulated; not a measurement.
{"material": "amorphous SiO₂/largely crystalline HfO₂ with an oxide layer of 75% Ti and 25% Pr", "family": "dipole layers between amorphous silica and largely crystalline hafnia", "design": {"dopant": "Ti", "codopant": "Pr", "share": 25}, "added_cations_1e14_per_cm2": {"Pr": 1.81, "Ti": 5.44}, "method": "Learned potentials made this structure. NEP89 quenched the two films, and PET-MAD relaxed them, and then, with every mass set to 25 u, melted the middle of the stack at 5000 K, held it at 3200 K for 4.5 ps, cooled it to 1400 K in 9 ps and then to 100 K, and relaxed it. r²SCAN in our DFT code at 500 eV (PAW, Γ point, dipole correction) then relaxed it for up to 12 steps, towards 0.12 eV/Å. Atoms tagged 0 stayed where the potentials put them, and those tagged 2 moved as one body. The undoped stacks' and crystalline oxides' values were calculated beforehand in our DFT code, with the same PAW files. A threshold shift is the vacuum step of a blank, which is the same stack with a layer of HfO₂, less this stack's. The learned potential is poor for open 4f shells, so it melted La in place of Pr, and only the DFT relaxation tells the two apart. There Pr is trivalent, with its 4f electrons held in the core, so their levels are left out of the gap.", "check_against_measurements": "This method missed its check: for six elements, differences between mean shifts were 0.32 V off, where 0.25 was allowed and predicting no change gives 0.44. That supports a large change's direction, and not its size. The other quantities are unchecked. No measured shift was compared for Pr. Measured with Ti alone, in other stacks: about +0.25 V for 1 nm of its oxide (Maeng et al., Applied Physics Letters 96, 082905, 2010).", "limits": "There is no silicon channel, gate metal or fixed charge, and the layer was put at the interface by hand. The potentials have no explicit long-range electrostatics. PET-MAD's energies favour large dipoles more than r²SCAN's do, so it probably exaggerates differences between layers. The slab's free faces can set its gap. The melt's height is fixed by an assumed volume for each oxide, which the added thickness mostly repeats.", "note": "This is one small glass. Its step scatters from glass to glass by 0.6 to 1.2 V, depending on the layer, so only the mean of many is a prediction. A state's shares are as our DFT code divides it among the atoms, and another division would give other shares.", "caution": "Some of these results are doubtful; see the notes after them.", "zero_of_the_shifts": "The blank only adds HfO₂ to HfO₂, which should shift nothing, yet its vacuum step lies 0.26 ± 0.05 V from that of the stack with no layer, for an unknown cause. So the zero of these shifts is unsure by about that much, and those from the blank were mostly more negative than the measured ones. This layer's mean shift is negative from the blank and positive from the stack with no layer, so the calculation doesn't show which way it moves a threshold.", "threshold_shift_of_all_cells_V": {"mean": -0.144, "standard_error": 0.068, "cells": 127, "mean_from_the_stack_with_no_layer": 0.122}, "r2SCAN": {"vacuum_step_hafnia_less_silica_eV": -1.917, "slab_gap_eV": 3.258, "highest_filled_state_shares": {"O": 0.93, "Si": 0.0, "Hf": 0.04, "Ti": 0.01, "Pr": 0.01}, "lowest_empty_state_shares": {"O": 0.2, "Si": 0.0, "Hf": 0.02, "Ti": 0.78, "Pr": 0.0}, "threshold_shift_V": 0.277, "largest_force_left_eV_per_angstrom": 0.091, "dopants": {"Pr": {"effective_coordination_number": 5.09, "oxygen_bond_angstrom": 2.356, "share_of_its_oxygens_on_Si": 0.17, "share_of_its_oxygens_on_Hf": 0.67}, "Ti": {"effective_coordination_number": 3.86, "oxygen_bond_angstrom": 1.825, "share_of_its_oxygens_on_Si": 0.3, "share_of_its_oxygens_on_Hf": 0.45}}, "Si_O_Si_bridges": 43, "oxygens_on_one_Si": 10, "O_O_bonds": 0}, "HSE06_on_that_structure": {"vacuum_step_hafnia_less_silica_eV": -2.046, "slab_gap_eV": 4.509}, "structure_from_the_learned_potentials": {"cell_angstrom": [10.5, 10.5, 29.0], "elements": "O O Si O Si O Si O O O O Si O Si O O Si O O O O O O Si O O O O Si O O O Si Si Si O O Si O O Si O Si O O Si Si O O Si O Si Si O Si Si O O O O O O O O O O O Si O O Si Si O O Hf Hf O O O Hf Hf O O O O Hf Hf O Hf O Hf Hf O O O O O O O Hf Hf O O O O O O O O O Hf Hf O O O Hf Hf O O Hf O Hf O O O O Hf O Hf Hf O Hf Hf O O O O O Hf O Hf O O O Ti O Ti O O O O O Pr O Pr O Ti O Ti O O O O Ti O O Ti", "tags": "00001100111011010101000000110000100001011011001110101111010001100100101011122122111212212221211121221111211112211212122221222111222112221212122111111111111111111111111", "positions_angstrom": [[2.664, 7.051, 7.433], [5.564, 3.476, 7.905], [6.219, 0.589, 6.935], [2.446, 10.055, 8.845], [1.877, 4.304, 14.114], [6.421, 9.815, 10.083], [6.163, 3.412, 6.404], [1.375, 8.033, 5.4], [8.668, 8.81, 10.725], [7.013, 7.037, 10.139], [9.941, 7.025, 12.244], [8.824, 4.387, 7.222], [0.919, 5.604, 14.255], [5.029, 2.354, 11.297], [7.292, 1.156, 8.047], [9.982, 4.586, 11.356], [5.41, 6.345, 5.911], [3.812, 7.039, 9.836], [6.736, 7.254, 5.601], [0.275, 10.257, 10.107], [0.376, 8.959, 7.652], [8.032, 5.595, 7.902], [9.531, 3.603, 8.462], [0.558, 3.048, 8.484], [3.46, 4.846, 8.483], [6.916, 9.828, 6.2], [3.44, 4.738, 14.115], [6.261, 1.936, 10.343], [0.179, 8.973, 6.053], [4.008, 6.889, 5.217], [3.392, 2.081, 8.505], [5.607, 4.732, 5.587], [0.511, 3.346, 11.518], [7.649, 8.38, 6.392], [3.836, 6.4, 8.36], [9.908, 4.815, 6.082], [5.872, 1.86, 5.938], [9.434, 10.205, 10.961], [5.21, 6.528, 7.509], [1.378, 8.006, 9.874], [9.584, 1.24, 13.307], [7.77, 8.082, 8.002], [2.515, 7.325, 10.812], [9.608, 6.545, 9.641], [9.162, 8.438, 5.754], [3.307, 0.58, 7.882], [8.144, 6.81, 8.961], [9.527, 10.293, 12.568], [10.153, 2.137, 12.099], [0.934, 4.253, 5.976], [1.64, 3.59, 12.667], [4.21, 3.451, 8.768], [7.102, 0.782, 9.652], [4.223, 1.072, 11.77], [1.06, 9.325, 9.065], [7.082, 8.514, 10.855], [0.987, 2.714, 5.354], [4.331, 3.494, 10.384], [1.383, 4.032, 7.505], [1.86, 5.415, 5.343], [4.829, 0.07, 7.631], [1.073, 2.996, 10.021], [8.555, 0.878, 10.302], [2.594, 0.757, 6.427], [7.766, 3.491, 6.423], [5.567, 3.19, 12.597], [0.278, 0.039, 5.547], [2.464, 6.873, 5.813], [2.986, 8.136, 12.088], [0.528, 1.597, 7.736], [10.419, 6.103, 10.988], [1.073, 1.298, 6.206], [1.956, 5.406, 18.484], [6.068, 8.225, 15.385], [8.66, 5.204, 19.647], [2.445, 8.745, 23.363], [0.975, 8.748, 21.969], [2.421, 0.095, 19.733], [8.946, 8.756, 21.762], [2.447, 1.743, 23.362], [8.685, 1.664, 19.71], [10.054, 10.466, 20.174], [8.425, 9.619, 15.814], [1.3, 10.496, 23.783], [4.828, 5.399, 18.079], [2.446, 5.241, 23.36], [10.363, 3.494, 22.247], [4.882, 3.497, 20.079], [7.7, 5.246, 23.347], [3.744, 6.994, 23.733], [5.109, 6.995, 22.257], [3.712, 1.705, 19.554], [3.743, 10.494, 23.738], [7.443, 6.943, 19.982], [7.496, 8.349, 17.874], [10.175, 3.607, 20.135], [8.946, 1.745, 21.765], [8.09, 1.721, 13.694], [0.978, 5.244, 21.964], [5.107, 10.495, 22.259], [3.629, 5.06, 19.652], [7.613, 0.064, 19.306], [4.88, 0.049, 20.203], [2.393, 3.346, 19.784], [3.692, 8.749, 21.777], [1.563, 5.988, 11.062], [10.076, 6.911, 19.988], [5.87, 0.245, 14.896], [4.758, 1.65, 17.95], [6.222, 8.746, 21.963], [5.11, 3.494, 22.256], [0.891, 3.469, 18.488], [7.686, 3.414, 19.491], [6.224, 1.743, 21.97], [9.957, 5.032, 17.998], [10.365, 6.995, 22.245], [3.757, 8.968, 19.626], [8.997, 6.998, 23.715], [6.553, 10.493, 23.781], [7.699, 8.746, 23.348], [8.95, 5.247, 21.762], [8.566, 8.809, 19.592], [1.299, 3.495, 23.783], [8.995, 10.498, 23.725], [3.696, 1.742, 21.776], [2.088, 8.292, 18.684], [0.845, 0.068, 18.54], [10.039, 8.901, 18.177], [7.701, 1.744, 23.353], [10.361, 10.498, 22.25], [3.744, 3.491, 23.732], [6.051, 7.022, 18.478], [6.589, 9.823, 16.707], [6.224, 5.246, 21.962], [6.554, 3.499, 23.778], [1.302, 6.992, 23.778], [4.609, 7.026, 20.073], [8.994, 3.497, 23.718], [0.682, 6.97, 18.287], [3.696, 5.241, 21.776], [1.679, 1.369, 15.614], [0.978, 1.746, 21.968], [6.555, 6.997, 23.776], [0.258, 8.609, 14.426], [10.275, 6.96, 13.999], [1.641, 3.39, 15.432], [8.787, 5.53, 16.417], [10.08, 1.764, 18.294], [0.949, 10.152, 16.569], [10.314, 7.057, 16.444], [7.257, 1.346, 16.704], [7.479, 5.619, 17.77], [4.166, 9.835, 13.134], [5.758, 3.281, 15.283], [6.126, 3.379, 17.676], [0.007, 1.208, 14.598], [6.878, 7.438, 14.038], [1.97, 1.799, 17.748], [10.047, 8.997, 16.071], [3.013, 0.581, 14.572], [6.003, 5.923, 13.788], [5.02, 8.772, 18.027], [6.57, 8.425, 12.418], [6.837, 1.737, 14.982], [8.481, 4.007, 15.847], [8.497, 6.679, 14.719], [5.158, 4.329, 13.902]]}, "structure_after_r2SCAN": {"cell_angstrom": [10.5, 10.5, 29.0], "elements": "O O Si O Si O Si O O O O Si O Si O O Si O O O O O O Si O O O O Si O O O Si Si Si O O Si O O Si O Si O O Si Si O O Si O Si Si O Si Si O O O O O O O O O O O Si O O Si Si O O Hf Hf O O O Hf Hf O O O O Hf Hf O Hf O Hf Hf O O O O O O O Hf Hf O O O O O O O O O Hf Hf O O O Hf Hf O O Hf O Hf O O O O Hf O Hf Hf O Hf Hf O O O O O Hf O Hf O O O Ti O Ti O O O O O Pr O Pr O Ti O Ti O O O O Ti O O Ti", "tags": "00001100111011010101000000110000100001011011001110101111010001100100101011122122111212212221211121221111211112211212122221222111222112221212122111111111111111111111111", "positions_angstrom": [[2.664, 7.051, 7.433], [5.564, 3.476, 7.905], [6.219, 0.589, 6.935], [2.446, 10.055, 8.845], [1.985, 4.45, 13.96], [6.404, 9.75, 9.999], [6.163, 3.412, 6.404], [1.375, 8.033, 5.4], [8.646, 8.834, 10.802], [7.062, 7.005, 10.14], [10.13, 7.161, 12.126], [8.824, 4.387, 7.222], [1.054, 5.758, 14.139], [4.897, 2.216, 11.221], [7.292, 1.156, 8.047], [9.99, 4.702, 11.294], [5.41, 6.345, 5.911], [3.843, 7.096, 9.81], [6.736, 7.254, 5.601], [0.189, 10.314, 10.029], [0.376, 8.959, 7.652], [8.032, 5.595, 7.902], [9.531, 3.603, 8.462], [0.558, 3.048, 8.484], [3.46, 4.846, 8.483], [6.916, 9.828, 6.2], [3.545, 4.89, 13.81], [6.121, 1.836, 10.258], [0.179, 8.973, 6.053], [4.008, 6.889, 5.217], [3.392, 2.081, 8.505], [5.607, 4.732, 5.587], [0.479, 3.433, 11.474], [7.649, 8.38, 6.392], [3.836, 6.4, 8.36], [9.908, 4.815, 6.082], [5.872, 1.86, 5.938], [9.407, 10.24, 10.97], [5.21, 6.528, 7.509], [1.383, 8.106, 9.977], [9.599, 1.347, 13.284], [7.77, 8.082, 8.002], [2.548, 7.321, 10.79], [9.664, 6.632, 9.553], [9.162, 8.438, 5.754], [3.307, 0.58, 7.882], [8.166, 6.813, 8.936], [9.611, 10.39, 12.562], [10.045, 2.293, 12.069], [0.934, 4.253, 5.976], [1.636, 3.65, 12.596], [4.21, 3.451, 8.768], [7.06, 0.739, 9.624], [3.983, 0.957, 11.512], [1.042, 9.359, 9.064], [7.069, 8.497, 10.817], [0.987, 2.714, 5.354], [4.33, 3.501, 10.407], [1.383, 4.032, 7.505], [1.86, 5.415, 5.343], [4.829, 0.07, 7.631], [1.068, 3.006, 10.015], [8.452, 0.89, 10.385], [2.594, 0.757, 6.427], [7.766, 3.491, 6.423], [5.505, 2.785, 12.65], [0.278, 0.039, 5.547], [2.464, 6.873, 5.813], [2.997, 8.002, 12.143], [0.528, 1.597, 7.736], [10.498, 6.181, 10.875], [1.073, 1.298, 6.206], [2.055, 5.586, 18.35], [6.202, 8.008, 15.327], [8.738, 5.418, 19.517], [2.518, 8.971, 23.235], [1.048, 8.974, 21.842], [2.534, 0.292, 19.515], [9.019, 8.982, 21.634], [2.52, 1.969, 23.235], [8.765, 1.89, 19.605], [10.166, 10.694, 20.052], [8.545, 9.682, 15.613], [1.373, 10.722, 23.656], [4.964, 5.57, 17.942], [2.519, 5.467, 23.233], [10.436, 3.72, 22.12], [4.978, 3.726, 19.986], [7.773, 5.472, 23.219], [3.817, 7.22, 23.605], [5.182, 7.221, 22.129], [3.811, 1.944, 19.419], [3.816, 10.72, 23.61], [7.528, 7.148, 19.849], [7.601, 8.576, 17.767], [10.25, 3.826, 20.014], [9.019, 1.971, 21.637], [8.089, 1.756, 13.71], [1.051, 5.47, 21.836], [5.18, 10.721, 22.132], [3.747, 5.264, 19.51], [7.716, 0.282, 19.286], [4.968, 0.28, 20.059], [2.479, 3.56, 19.684], [3.765, 8.975, 21.649], [1.629, 5.953, 10.886], [10.168, 7.118, 19.863], [5.888, 0.049, 14.528], [4.752, 2.048, 17.782], [6.295, 8.972, 21.836], [5.183, 3.72, 22.129], [0.991, 3.695, 18.381], [7.775, 3.626, 19.288], [6.297, 1.969, 21.843], [10.054, 5.246, 17.868], [10.438, 7.222, 22.118], [3.873, 9.179, 19.471], [9.07, 7.224, 23.587], [6.626, 10.719, 23.654], [7.772, 8.973, 23.221], [9.023, 5.473, 21.634], [8.66, 9.028, 19.461], [1.372, 3.721, 23.656], [9.068, 10.724, 23.598], [3.769, 1.968, 21.649], [2.23, 8.403, 18.599], [0.908, 0.324, 18.403], [10.156, 9.112, 18.049], [7.774, 1.97, 23.225], [10.434, 10.724, 22.122], [3.817, 3.717, 23.605], [6.146, 7.22, 18.326], [6.673, 9.806, 16.383], [6.297, 5.472, 21.835], [6.628, 3.725, 23.65], [1.375, 7.219, 23.65], [4.727, 7.236, 19.933], [9.067, 3.723, 23.59], [0.788, 7.168, 18.171], [3.769, 5.467, 21.649], [1.787, 1.572, 15.502], [1.051, 1.972, 21.84], [6.628, 7.223, 23.649], [0.46, 8.765, 14.315], [10.424, 7.123, 13.877], [1.821, 3.583, 15.31], [8.894, 5.697, 16.298], [10.125, 1.983, 18.156], [1.105, 10.336, 16.458], [10.435, 7.262, 16.309], [7.018, 1.354, 16.359], [7.594, 5.853, 17.63], [4.07, 9.838, 13.01], [5.711, 3.42, 15.118], [6.291, 3.597, 17.415], [0.081, 1.385, 14.532], [6.964, 7.356, 13.878], [2.008, 2.034, 17.618], [10.213, 9.178, 15.933], [3.135, 0.772, 14.491], [6.252, 5.781, 13.476], [5.106, 8.958, 17.836], [6.504, 8.421, 12.361], [6.568, 1.718, 14.633], [8.492, 4.156, 15.832], [8.642, 6.76, 14.544], [5.213, 4.306, 13.643]]}, "notes_on_the_results": {"known_limit": "Where our DFT code holds a lanthanide's 4f shell in the core, it uses pslibrary's PAW files with an added f projector. That projector was set by agreement with VASP, so a repeat in VASP isn't wholly independent. "}, "run_times": ["melt and quench of 2 cells with the learned potential PET-MAD, 64 runs (167 atoms): 2,218 to 6,392 s each on 4 vCPUs (AMD EPYC, Intel Xeon).", "r²SCAN relaxation in our DFT code, 128 runs (167 atoms): 130 to 1,013 s each on 16 vCPUs (AMD EPYC, Intel Xeon).", "HSE06 single point in our DFT code, 4 runs (167 atoms): 500 to 757 s each on 16 vCPUs (AMD EPYC)."]}